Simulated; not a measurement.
{"film": "Rh", "face": "Rh(111)", "precursor": "Rh(acac)(CO)2", "co_reactants": ["HCOOH"], "abbreviations": {"Hacac": "acetylacetone (enol), C5H8O2", "acac": "acetylacetonate, C5H7O2"}, "about": "A calculated cycle of thermal atomic layer deposition (ALD), in growth on one face of the film itself, so it says nothing of nucleation on another material. Its values are calculated, and use a measurement only where they say so. The precursor and the process may never have been tried, and volatility wasn't calculated. * marks an adsorbed species, (g) a gas and (s) a solid. Formulas show which atoms are joined, and no multiple bonds.", "caveat": "In rev-vdW-DF2's tests of this slab with Cl, CO and an adatom, a finer k-mesh than the energies' moved an energy of adsorption by up to 0.01 eV (0.6%), a wider cell (where the site was the same) by 0.04 eV (2.1%), and more held layers by 0.06 eV (3.0%), where the percentages are of those energies' mean size. The clean slab has no moment in rev-vdW-DF2, but r²SCAN+rVV10 has a magnetic state that is 3 meV an atom lower, which isn't used.", "series": ["Thermal ALD on Rh(111) with HCOOH, in which the metal's precursor changes", "Thermal ALD on Rh(111) from Rh(acac)(CO)2, in which the co-reactant changes", "Thermal ALD from Rh(acac)(CO)2 and HCOOH, in which the film or its face changes"], "conditions": "Rh(acac)(CO)2 at 10 Pa for 2 s, then HCOOH at 100 Pa for 10 s, each followed by 5 s in vacuum.", "method": {"slab": "The slab was cut from the crystal at rev-vdW-DF2's lattice (a = 3.811 Å), and is 6.6 Å thick, with its lowest 50% of atoms held.", "dft": "Plane-wave PAW DFT in our DFT code. Each adsorbed fragment and each step was calculated alone on a slab about 11 to 14 Å wide. Learned potentials proposed poses and paths, and rev-vdW-DF2 gave the structures and the adsorbates' harmonic vibrations. r²SCAN+rVV10, optB88-vdW and RPBE are single points on those. optB88-vdW is close kin to rev-vdW-DF2, so their agreement shows little. RPBE has no dispersion, and can leave a molecule unbound on those structures, which acts as a false barrier to its landing, so its kinetics means little for bulky precursors.", "network": "The steps were listed by rule: the loss of each ligand, the scissions of small fragments, chosen transfers of H and of ligands, and the ways to volatile products. A step outside that list may be faster. A metal complex or silane that any of our cycles doses is taken only in the pose in which it lands, even where a step makes it on the face. Some have a form that is lower by 0.2 to about 2 eV, so such a step can be far too slow. A larger ligand breaks down only by the one or two routes that a rough search with the learned potential PET-MAD found easiest, and takes H in one order. That choice matters: for one Ru precursor, adding other cycles' carbon fragments cut the growth 7 to 600 times, and the precursor's own deposition thousands of times.", "rates": "Harmonic transition-state theory, on the adsorbates' own modes less a saddle's lowest, with those under 50 cm⁻¹ raised to that, and ideal gases with their full entropy. There's no tunnelling, and equivalent paths count once. Diffusion and a molecule's landing in its adsorbed state are assumed to have no barrier. An atom joins or leaves a solid, with no barrier, as a bare adatom. On a flat face a lone one usually lies well above the solid, so the last ligand may leave more easily at a real step or island. A metal atom can also do so with one of the face's O, as at a kink, and in a further run with one halogen. Either can give etching, which may or may not be real. Where DFT's layers of a compound film's own elements, or of Al or Zn, gather into islands, atoms also pass straight between those and the solids, which can speed etching as well as growth, though a step's values are a lone adatom's. Other atoms first have to leave theirs.", "simulation": "Our own mean-field rate equations, with 15 sites a nm² and nothing fitted to measurements, ran from the clean face for up to 100 cycles. Residues can go on building up for thousands, so even a growth that isn't marked as still changing may later fall, or stop. By-products never return, one with a metal, Si or B but no C or H leaves no faster than its vapour pressure in that functional allows (where it isn't also a reactant, and the calculated solids and 100 Pa of O2 can make it up; RPBE's is often many powers of ten above the others', and can give false etching), and the face keeps its structure. In a cycle, residues stay on top and block the face, and a solid that their chemical potentials favour is only noted. The precursor was also run by itself, on the steps that all its cycles on this face share, and once more with its metal's carbides, nitrides, oxides and phosphides free to grow and one atomic layer of the film within reach. Any carbon of its own can also become graphite, with no barrier, in a third such run, and in no other. In those three its own O, and its N except on a nitride, are crowded as its other fragments are. No other solid has a surface of its own, so the model can miss the growth of an oxide that ends a real window. The cycles ended sooner only where they repeated exactly, or were very slow to integrate. Any others are marked as still changing if their deposit varied by over 5% plus 0.005 atoms a nm² in the last 30, unless they swing. A swing's mean can depend on the time steps. Bare foreign adatoms that are under 1e-20 a site name no solid, unless the face also holds islands of them, or bare carbon chains.", "crowding": "A fragment's binding weakens as in DFT's layers of it, or of one with the same two or more atoms other than H, and steeply beyond the densest, which a small cell can make too sharp for a large ligand. Any other, and NH3, is raised by the layer's spreading pressure times its van der Waals footprint, and if it's volatile by at most its binding. Any attraction in DFT's layers is left out, unless single atoms gather into islands. A gas with a calculated vapour pressure counts as volatile above 1e-4 Pa, a sharp switch that can itself start or stop the growth. Only this cycle's own layers lend their curves, so another cycle on this face may crowd the same fragment differently. A molecule that may lie on top of the layer takes almost no room, so one that evaporates slowly can pile up past a layer. A metal complex's saddle is raised as its reactants are, and any other by the mean of its two sides. There are no hydrogen bonds between unlike species, so NH3 and H2O are hindered too much. In 5678 of our rev-vdW-DF2 calculations of a fragment or a saddle in a layer of another, made after this rule was chosen, the mean rise was 0.52 eV, and 0.80 eV by this rule, whose mean error was 0.50 eV (77% of the rises' mean size). 40% of those layers were of O, CO, Cl or F, and 75% on pure metals. A full layer can jam, since a step's products need their whole size in it, which can give a false lack of growth. Growth can be very sensitive to those sizes: making one residue 7% smaller cut one cycle's a hundredfold, and giving fragments that differ only in H their own sizes, in place of one, moved some onsets by over 200 K, in several functionals alike. The model also assumes that H crowds only H, that bare metal atoms crowd only each other, that a co-reactant's own O, N, halogen, Si, B, Al or Zn species crowd only each other (but for O beside a halide or oxide precursor), and that all the rest crowd each other. In DFT's layers those groups do crowd each other. The assumption stands in for a real layer's defects and for reactions on top of it, so the groups' amounts can add up to more than a real face holds. One further run has a single group. Where a layer was calculated in two cells, and its lone fragment binds more strongly in the wider one than in the narrower, that gain is left out, as is any smaller repulsion."}, "checks_against_measurements": ["This model missed our pass mark against published processes (70% of each outcome right, and temperatures within 50 K, better than guessing their median and 75% in order). So did an earlier version, whose cases guided its changes. It ran at its own doses, on flat faces, and is fitted to no case, but wasn't built blind to any. Growth counted, self-limited or not, at any temperature that the paper tried, unless one foreign solid stayed favoured. The figures are rev-vdW-DF2's. Its new cases are too few for a pass. Of 6 processes that grew the metal, it grew it in 3, but all of those are just old cases with one more dose. In 6 that grew an oxide or a nitride, it grew no metal, but nothing else either. For 7 precursors, its temperatures of decomposition were a mean 219 K from the published ones (42% of the absolute temperature; +162 K with its sign), or 120 K (23%; +40 K) if their carbon can become graphite, against 85 K for guessing their median. Many of the published ones are only upper bounds, and one is disputed. On the old cases, which are no test of the changes, it grew the metal in 19 of the 24 that did (RPBE in 4, and rev-vdW-DF2 in 2 if every adsorbate crowds every other), and wrongly in 3 of the 11 that didn't. It was off by 78 K (16%; +58 K) in 18 lowest reported temperatures of growth, against 47 K for guessing, and by 267 K (50%; +255 K) in 8 of decomposition, or 126 K (24%; +37 K) with graphite, against 86 K. Temperatures outside 50 to 650 °C count as those ends, and without graphite 9 of the 15 precursors didn't decompose below 650 °C. Most of the processes that grew the metal burn the ligands of Ru, Rh or Ir, and none confirms the model's growth from a chloride, or of a silicide or an aluminide.", "Against the tabulated enthalpies of 26 whole reactions of 12 precursors (halides, carbonyls and RuO₄), for each molecule of precursor, the mean absolute error was 1.57 eV (47% of the mean size) in rev-vdW-DF2, 1.59 (47%) in r²SCAN+rVV10, 1.94 (57%) in optB88-vdW and 1.76 (52%) in RPBE. Every one was too far uphill in every method, so the methods' spread doesn't show this error. VASP repeated three of them in all but RPBE, and was a further 0.05 to 0.36 eV uphill (2% to 13% of the error). In rev-vdW-DF2, 93 differences between them of over 0.3 eV (5.1 on average) were 15% off, and 95% had the right sign. So rev-vdW-DF2 missed our pass mark (0.5 eV and 15%). For 3 that burn two precursors' ligands, the mean absolute error was 5.53 eV (8.9% of the mean size) in rev-vdW-DF2, 4.46 (7.1%) in r²SCAN+rVV10, 5.67 (9.1%) in optB88-vdW and 4.88 (7.8%) in RPBE. So rev-vdW-DF2 missed our pass mark (the same).", "Against 15 barriers of small molecules on Ru, Rh, Ir and NiAl, derived from measurements (three are those of functionals that match molecular beams, one of them RPBE), the mean absolute error was 0.41 eV (46% of the mean size) in rev-vdW-DF2, 0.50 (55%) in r²SCAN+rVV10, 0.35 (39%) in optB88-vdW and 0.16 (18%) in RPBE. On average rev-vdW-DF2 put the 7 from the gas 0.56 eV (77%) too low, the 5 splittings on the surface 0.29 eV (31%) too low and the 3 recombinations 0.28 eV (22%) too high. In rev-vdW-DF2, 29 differences between them of over 0.2 eV (0.87 on average) were 58% off, and 86% had the right sign. So rev-vdW-DF2 missed our pass mark (0.2 eV and 25%, with differences under 50% off and 85% right in sign). RPBE met it. Trends between faces are barely tested. No measured case had a halogen, a precursor or a large ligand, or was on Mo or a silicide.", "Against 9 binding energies of H, O and small molecules on Ru, Rh and Ir, derived from measurements, the mean absolute error was 0.33 eV (29% of the mean size) in rev-vdW-DF2, 0.49 (43%) in r²SCAN+rVV10, 0.33 (29%) in optB88-vdW and 0.29 (25%) in RPBE. In rev-vdW-DF2, all of them were too strong. RPBE's error is mostly that of NH₃ and two alkanes, which it binds too weakly or not at all. In rev-vdW-DF2, 7 differences between them of over 0.2 eV (0.61 on average) were 25% off, and 100% had the right sign. So rev-vdW-DF2 missed our pass mark (0.2 eV and 25%, with differences under 50% off and 85% right in sign). Trends between faces are barely tested. No measured case had a halogen, a precursor or a large ligand, or was on Mo or a compound."], "this_network": {"fragments": 56, "steps": {"with a saddle": 89}, "layers": 12}, "how_steps_are_given": "Each functional's list is the reaction energy and the barrier (electronic, in eV), and log10 of the rate constant per second at 200, 300 and 400 °C. All are for the bare face, and count from reactants that lie apart, so crowding changes them. A rate is the constant times each reactant's coverage, and a landing's is for one site at its dose's pressure. The bonds and the prefactor are rev-vdW-DF2's, and the prefactor goes with the electronic barrier at 300 °C. The lists of fastest steps rank only scissions, chosen transfers and desorption, and not additions or most other reverse steps, which may be faster.", "cycle": {"simulation": "rev-vdW-DF2's at 250 °C", "outcome": "unlimited growth, with solid C favoured", "its last cycle's balance for each Rh atom, to two figures, without traces but with side reactions, which an endless supply of gas can make huge": "Rh(acac)(CO)2(g) + 17000 HCOOH(g) → Rh(s) + 0.33 CH2CO(g) + 0.069 C2H4(g) + 17000 CO2(g) + 1.1 C2H2(g) + 110 CO(g) + 17000 H2(g) + 100 H2O(g)", "route": "One closed route along that cycle's net flows, for one unit of Rh. Others run beside it, so its net reaction needn't be the balance.", "net": {"reaction": "Rh(acac)(CO)2(g) + 6 HCOOH(g) → Rh(s) + 13 CO(g) + 13/2 H2(g) + 3 H2O(g)", "electronic energy, and free energy at 200, 300 and 400 °C with each gas at 1 bar, in eV": {"rev-vdW-DF2": [14.23, 1.7, -0.48, -2.66], "r²SCAN+rVV10": [15.42, 2.88, 0.71, -1.47], "optB88-vdW": [13.43, 0.89, -1.29, -3.46], "RPBE": [12.12, -0.41, -2.59, -4.77]}, "agreement": "The functionals disagree on the sign at 300 °C, where they differ by up to 3.30 eV, or 260% of its mean size.", "by_other_methods": {"about": "Enthalpy at 298 K, partly from measurement. The gases and the solid's free atoms are in each method, in Gaussians, with rev-vdW-DF2's vibrations. The atoms condense by their elements' measured enthalpies of sublimation (CRC Handbook, 2000), and a compound forms from its elements in rev-vdW-DF2. It has no spin–orbit coupling, whose lowering of a heavy atom would put deposition further downhill. No rate or simulation uses it. Against the tabulated enthalpies of 12 reductions of gaseous halides and oxides by H₂, the mean absolute error was 0.46 eV (20% of the mean size) in ωB97M-V, 0.55 (23%) in ωB97M(2) and 0.35 (15%) in CCSD(T). So ωB97M-V missed our pass mark (0.5 eV and 15%). On the 26 reactions by which the slabs' methods were checked, the mean absolute error was 0.72 eV (21% of the mean size) in ωB97M-V, 0.85 (25%) in ωB97M(2) and 0.32 (9.4%) in CCSD(T). On the 3 that burn ligands, the mean absolute error was 1.68 eV (2.7% of the mean size) in ωB97M-V, 1.68 (2.7%) in ωB97M(2) and 0.32 (2.1%) in CCSD(T) (on the 1 that gave a value). No scored case had Rh or Ir.", "enthalpy_at_25_°C_eV": {"CCSD(T)": 7.44, "ωB97M-V": 8.04, "ωB97M(2)": 8.23}}}, "doses": [{"dose": "Rh(acac)(CO)2", "sum": "Rh(acac)(CO)2(g) + 3 O* → Rh(s) + 7 CO(g) + 7/2 H2(g)", "steps": [{"step": "Rh(acac)(CO)2(g) → Rh(acac)(CO)2*", "rev-vdW-DF2": [-3.27, 0.0, 3.7, 3.7, 3.6], "r²SCAN+rVV10": [-3.95, 0.0, 3.7, 3.7, 3.6], "optB88-vdW": [-3.27, 0.0, 3.7, 3.7, 3.6], "RPBE": [-0.67, 0.0, 3.7, 3.1, 2.4]}, {"step": "Rh(acac)(CO)2* → Rh(CH3C(O)CHC(CH2)O)(CO)2* + H*", "rev-vdW-DF2": [-0.44, 0.35, 10.5, 10.9, 11.2], "r²SCAN+rVV10": [-0.55, 0.33, 10.7, 11.1, 11.4], "optB88-vdW": [-0.37, 0.43, 9.6, 10.2, 10.6], "RPBE": [-0.31, 0.42, 9.7, 10.3, 10.7], "bonds_at_the_saddle": "C–H 1.41 Å", "log10_prefactor": 14.0}, {"step": "Rh(CH3C(O)CHC(CH2)O)(CO)2* → Rh(CO)2* + CH3C(O)CHC(CH2)O*", "note": "Its top is the highest of several saddles.", "rev-vdW-DF2": [0.36, 1.0, 3.4, 5.2, 6.5], "r²SCAN+rVV10": [0.27, 1.09, 2.4, 4.4, 5.8], "optB88-vdW": [0.47, 1.01, 3.3, 5.2, 6.5], "RPBE": [0.46, 0.9, 4.5, 6.1, 7.3], "bonds_at_the_saddle": "Rh–O 2.11 Å", "log10_prefactor": 14.0}, {"step": "CH3C(O)CHC(CH2)O* → CH2C(O)CHC(CH2)O* + H*", "rev-vdW-DF2": [-0.4, 0.26, 10.7, 10.9, 11.1], "r²SCAN+rVV10": [-0.52, 0.2, 11.3, 11.4, 11.6], "optB88-vdW": [-0.29, 0.39, 9.3, 9.8, 10.2], "RPBE": [-0.12, 0.52, 7.9, 8.7, 9.2], "bonds_at_the_saddle": "C–H 1.44 Å", "log10_prefactor": 13.2}, {"step": "CH2C(O)CHC(CH2)O* → CH2C(O)CHC(CH)O* + H*", "rev-vdW-DF2": [0.54, 1.13, 3.2, 5.1, 6.4], "r²SCAN+rVV10": [0.63, 1.24, 2.0, 4.1, 5.5], "optB88-vdW": [0.62, 1.2, 2.4, 4.4, 5.8], "RPBE": [0.38, 0.99, 4.7, 6.3, 7.4], "bonds_at_the_saddle": "C–H 1.58 Å", "log10_prefactor": 15.0}, {"step": "CH2C(O)CHC(CH)O* → CH2C(O)CHCO* + CH*", "rev-vdW-DF2": [-0.68, 0.52, 7.8, 8.7, 9.4], "r²SCAN+rVV10": [-0.86, 0.52, 7.8, 8.7, 9.4], "optB88-vdW": [-0.59, 0.6, 7.0, 8.1, 8.8], "RPBE": [-0.45, 0.65, 6.4, 7.6, 8.4], "bonds_at_the_saddle": "C–C 1.82 Å", "log10_prefactor": 13.3}, {"step": "CH2C(O)CHCO* → CH2C(CH)O* + CO*", "rev-vdW-DF2": [-0.26, 0.82, 5.4, 6.9, 7.9], "r²SCAN+rVV10": [-0.28, 0.91, 4.4, 6.1, 7.3], "optB88-vdW": [-0.23, 0.81, 5.5, 7.0, 8.0], "RPBE": [-0.44, 0.6, 7.7, 8.8, 9.6], "bonds_at_the_saddle": "C–C 1.83 Å", "log10_prefactor": 14.1}, {"step": "CH2C(CH)O* → CH2C(C)O* + H*", "rev-vdW-DF2": [-0.1, 0.45, 10.3, 10.9, 11.4], "r²SCAN+rVV10": [-0.17, 0.56, 9.1, 10.0, 10.6], "optB88-vdW": [-0.02, 0.47, 10.1, 10.8, 11.3], "RPBE": [-0.04, 0.23, 12.6, 12.9, 13.1], "bonds_at_the_saddle": "C–H 1.55 Å", "log10_prefactor": 14.9}, {"step": "Rh(CO)2* → Rh(CO)* + CO*", "rev-vdW-DF2": [0.16, 0.29, 10.0, 10.6, 11.0], "r²SCAN+rVV10": [0.25, 0.35, 9.4, 10.1, 10.5], "optB88-vdW": [0.13, 0.24, 10.6, 11.0, 11.4], "RPBE": [0.0, 0.12, 11.8, 12.0, 12.2], "bonds_at_the_saddle": "Rh–O 3.14 Å", "log10_prefactor": 13.1}, {"step": "CH2C(C)O* → CH2CO* + C*", "rev-vdW-DF2": [-0.29, 0.55, 8.4, 9.3, 10.0], "r²SCAN+rVV10": [-0.39, 0.65, 7.3, 8.5, 9.3], "optB88-vdW": [-0.27, 0.54, 8.5, 9.4, 10.1], "RPBE": [-0.27, 0.39, 10.1, 10.8, 11.2], "bonds_at_the_saddle": "C–C 1.99 Å", "log10_prefactor": 14.2}, {"step": "CH2CO* → CHCO* + H*", "rev-vdW-DF2": [-0.17, 0.5, 9.6, 10.3, 10.8], "r²SCAN+rVV10": [-0.14, 0.56, 8.9, 9.7, 10.3], "optB88-vdW": [-0.12, 0.55, 9.0, 9.8, 10.4], "RPBE": [-0.26, 0.4, 10.6, 11.2, 11.6], "bonds_at_the_saddle": "C–H 1.54 Å", "log10_prefactor": 14.7}, {"step": "CHCO* → CO* + CH*", "rev-vdW-DF2": [-1.19, 0.24, 11.0, 11.4, 11.7], "r²SCAN+rVV10": [-1.33, 0.2, 11.4, 11.8, 12.0], "optB88-vdW": [-1.13, 0.32, 10.1, 10.7, 11.0], "RPBE": [-1.11, 0.31, 10.2, 10.8, 11.1], "bonds_at_the_saddle": "C–C 1.59 Å", "log10_prefactor": 13.5}, {"step": "Rh(CO)* → Rh* + CO*", "rev-vdW-DF2": [0.14, 0.35, 9.2, 9.9, 10.3], "r²SCAN+rVV10": [0.17, 0.31, 9.6, 10.2, 10.6], "optB88-vdW": [0.18, 0.34, 9.3, 9.9, 10.4], "RPBE": [0.25, 0.42, 8.5, 9.3, 9.8], "bonds_at_the_saddle": "Rh–C 2.54 Å", "log10_prefactor": 12.9}, {"step": "Rh* → Rh(s)", "reaction_energy_eV": {"rev-vdW-DF2": -1.55, "r²SCAN+rVV10": -1.62, "optB88-vdW": -1.47, "RPBE": -1.36}}, {"step": "CO* → CO(g)", "times": "7", "rev-vdW-DF2": [2.1, 2.1, -5.7, -1.9, 0.7], "r²SCAN+rVV10": [2.3, 2.3, -7.8, -3.7, -0.8], "optB88-vdW": [2.0, 2.0, -4.6, -1.0, 1.5], "RPBE": [1.58, 1.58, -0.2, 2.7, 4.6], "log10_prefactor": 16.6}, {"step": "2 CH* → C2H2*", "times": "3", "rev-vdW-DF2": [0.46, 1.14, 0.6, 2.8, 4.3], "r²SCAN+rVV10": [0.57, 1.21, -0.1, 2.1, 3.7], "optB88-vdW": [0.4, 1.13, 0.7, 2.9, 4.4], "RPBE": [0.4, 1.13, 0.8, 2.9, 4.4], "bonds_at_the_saddle": "C–C 2.31 Å", "log10_prefactor": 12.8}, {"step": "C2H2* → CHC* + H*", "times": "3", "rev-vdW-DF2": [0.27, 0.97, 4.6, 6.2, 7.3], "r²SCAN+rVV10": [0.17, 0.93, 5.1, 6.6, 7.7], "optB88-vdW": [0.4, 1.09, 3.3, 5.1, 6.4], "RPBE": [0.39, 1.09, 3.3, 5.1, 6.4], "bonds_at_the_saddle": "C–H 1.61 Å", "log10_prefactor": 14.7}, {"step": "CHC* → C2* + H*", "times": "3", "rev-vdW-DF2": [0.56, 1.32, 0.6, 2.9, 4.5], "r²SCAN+rVV10": [0.49, 1.31, 0.7, 2.9, 4.5], "optB88-vdW": [0.6, 1.36, 0.2, 2.6, 4.2], "RPBE": [0.59, 1.35, 0.3, 2.6, 4.2], "bonds_at_the_saddle": "C–H 1.63 Å", "log10_prefactor": 14.5}, {"step": "C2* + O* → CCO*", "times": "3", "rev-vdW-DF2": [-0.94, 1.74, -5.4, -2.2, 0.1], "r²SCAN+rVV10": [-0.73, 1.91, -7.2, -3.7, -1.2], "optB88-vdW": [-1.03, 1.75, -5.5, -2.2, 0.0], "RPBE": [-1.34, 1.74, -5.4, -2.2, 0.1], "bonds_at_the_saddle": "C–O 1.86 Å", "log10_prefactor": 13.1}, {"step": "CCO* → CO* + C*", "times": "3", "rev-vdW-DF2": [-0.75, 0.52, 7.6, 8.5, 9.1], "r²SCAN+rVV10": [-0.97, 0.41, 8.7, 9.4, 9.9], "optB88-vdW": [-0.66, 0.58, 6.9, 7.9, 8.6], "RPBE": [-0.54, 0.6, 6.7, 7.7, 8.5], "bonds_at_the_saddle": "C–C 1.84 Å", "log10_prefactor": 13.0}, {"step": "C* + H* → CH*", "times": "4", "rev-vdW-DF2": [-0.28, 0.74, 5.5, 6.9, 7.8], "r²SCAN+rVV10": [-0.17, 0.82, 4.7, 6.2, 7.3], "optB88-vdW": [-0.35, 0.74, 5.5, 6.9, 7.9], "RPBE": [-0.37, 0.73, 5.6, 7.0, 8.0], "bonds_at_the_saddle": "C–H 1.61 Å", "log10_prefactor": 13.4}, {"step": "2 H* → H2*, with no saddle by assumption", "times": "7/2", "note": "Many starts of H2* fell apart as they relaxed on the learned potential PET-MAD, so the simulation lets it split and rejoin with no saddle, beside any path that has one. DFT didn't test that.", "reaction_energy_eV": {"rev-vdW-DF2": 0.57, "r²SCAN+rVV10": 0.62, "optB88-vdW": 0.53, "RPBE": 0.53}}, {"step": "H2* → H2(g)", "times": "7/2", "rev-vdW-DF2": [0.47, 0.47, 9.4, 10.2, 10.7], "r²SCAN+rVV10": [0.65, 0.65, 7.4, 8.6, 9.3], "optB88-vdW": [0.39, 0.39, 10.3, 10.9, 11.3], "RPBE": [0.22, 0.22, 12.0, 12.3, 12.6], "log10_prefactor": 14.3}]}, {"dose": "HCOOH", "sum": "6 HCOOH(g) → 6 CO(g) + 3 H2(g) + 3 H2O(g) + 3 O*", "steps": [{"step": "HCOOH(g) → HCOOH*", "times": "6", "rev-vdW-DF2": [-0.74, 0.0, 5.1, 5.0, 5.0], "r²SCAN+rVV10": [-0.93, 0.0, 5.1, 5.0, 5.0], "optB88-vdW": [-0.77, 0.0, 5.1, 5.0, 5.0], "RPBE": [-0.09, 0.0, 2.2, 2.2, 2.2]}, {"step": "HCOOH* → COOH* + H*", "times": "6", "rev-vdW-DF2": [-0.59, 0.46, 8.2, 9.0, 9.6], "r²SCAN+rVV10": [-0.75, 0.41, 8.8, 9.5, 10.0], "optB88-vdW": [-0.5, 0.49, 7.8, 8.7, 9.3], "RPBE": [-0.41, 0.62, 6.5, 7.6, 8.3], "bonds_at_the_saddle": "C–H 1.15 Å", "log10_prefactor": 13.0}, {"step": "COOH* → CO* + OH*", "times": "6", "rev-vdW-DF2": [-0.53, 0.52, 8.4, 9.3, 10.0], "r²SCAN+rVV10": [-0.62, 0.57, 7.9, 8.9, 9.6], "optB88-vdW": [-0.51, 0.46, 9.0, 9.8, 10.4], "RPBE": [-0.34, 0.48, 8.8, 9.6, 10.2], "bonds_at_the_saddle": "C–O 1.73 Å", "log10_prefactor": 13.9}, {"step": "CO* → CO(g)", "times": "6", "values": "as above"}, {"step": "2 OH* → H2O* + O*", "times": "3", "rev-vdW-DF2": [-0.26, 0.11, 12.1, 12.2, 12.2], "r²SCAN+rVV10": [-0.11, 0.26, 10.5, 10.9, 11.1], "optB88-vdW": [-0.26, 0.11, 12.1, 12.2, 12.2], "RPBE": [-0.53, 0.0, 13.0, 13.1, 13.1], "bonds_at_the_saddle": "O–H 1.32 Å, H–O 1.14 Å", "log10_prefactor": 13.2}, {"step": "H2O* → H2O(g)", "times": "3", "rev-vdW-DF2": [0.5, 0.5, 10.1, 10.8, 11.3], "r²SCAN+rVV10": [0.64, 0.64, 8.6, 9.6, 10.2], "optB88-vdW": [0.51, 0.51, 10.0, 10.7, 11.2], "RPBE": [0.08, 0.08, 13.0, 13.1, 13.1], "log10_prefactor": 15.2}, {"step": "2 H* → H2*", "times": "3", "rev-vdW-DF2": [0.57, 0.59, 7.6, 8.9, 9.8], "r²SCAN+rVV10": [0.62, 0.63, 7.1, 8.5, 9.4], "optB88-vdW": [0.53, 0.57, 8.1, 9.3, 10.1], "RPBE": [0.53, 0.55, 8.1, 9.3, 10.1], "bonds_at_the_saddle": "H–H 1.17 Å", "log10_prefactor": 14.1}, {"step": "H2* → H2(g)", "times": "3", "values": "as above"}]}]}, "competing_reactions": {"fastest_steps_of_each_reactant_and_ligand": {"Rh(acac)(CO)2*": [{"step": "Rh(acac)(CO)2* → Rh(acac)(CO)* + CO*", "rev-vdW-DF2": [-0.12, 0.24, 10.6, 11.0, 11.3], "r²SCAN+rVV10": [-0.1, 0.23, 10.6, 11.1, 11.4], "optB88-vdW": [-0.08, 0.25, 10.5, 10.9, 11.3], "RPBE": [-0.17, 0.24, 10.6, 11.0, 11.3], "bonds_at_the_saddle": "Rh–C 2.66 Å", "log10_prefactor": 13.1}, {"step": "Rh(acac)(CO)2* → Rh(CH3C(O)CHC(CH2)O)(CO)2* + H*", "values": "as above"}, {"step": "Rh(acac)(CO)2* → Rh(CO)2* + acac*", "note": "Its top is the highest of several saddles.", "rev-vdW-DF2": [0.21, 0.96, 3.4, 5.1, 6.4], "r²SCAN+rVV10": [0.13, 0.95, 3.4, 5.2, 6.4], "optB88-vdW": [0.35, 0.98, 3.1, 4.9, 6.2], "RPBE": [0.41, 0.9, 4.0, 5.6, 6.8], "bonds_at_the_saddle": "Rh–O 2.63 Å", "log10_prefactor": 13.6}, {"step": "Rh(acac)(CO)2* → Rh(acac)(CO)2(g)", "rev-vdW-DF2": [3.27, 3.27, -15.3, -9.2, -5.0], "r²SCAN+rVV10": [3.95, 3.95, -22.5, -15.2, -10.1], "optB88-vdW": [3.27, 3.27, -15.3, -9.3, -5.0], "RPBE": [0.67, 0.67, 12.4, 13.1, 13.1], "log10_prefactor": 19.5}], "HCOOH*": [{"step": "acac* + HCOOH* → Hacac* + HCOO*", "rev-vdW-DF2": [-0.51, 0.05, 12.4, 12.3, 12.3], "r²SCAN+rVV10": [-0.61, 0.02, 12.7, 12.6, 12.5], "optB88-vdW": [-0.51, 0.03, 12.5, 12.5, 12.4], "RPBE": [-0.36, 0.27, 10.0, 10.4, 10.6], "bonds_at_the_saddle": "O–H 1.19 Å, O–H 1.26 Å", "log10_prefactor": 12.7}, {"step": "HCOOH* → HCOO* + H*", "rev-vdW-DF2": [-0.62, 0.4, 10.5, 11.0, 11.3], "r²SCAN+rVV10": [-0.79, 0.4, 10.6, 11.0, 11.3], "optB88-vdW": [-0.61, 0.41, 10.4, 10.9, 11.2], "RPBE": [-0.42, 0.46, 9.9, 10.4, 10.9], "bonds_at_the_saddle": "O–H 1.58 Å", "log10_prefactor": 14.5}, {"step": "HCOOH* → HCOOH(g)", "rev-vdW-DF2": [0.74, 0.74, 9.0, 10.2, 11.1], "r²SCAN+rVV10": [0.93, 0.93, 6.9, 8.5, 9.6], "optB88-vdW": [0.77, 0.77, 8.6, 9.9, 10.8], "RPBE": [0.09, 0.09, 13.0, 13.1, 13.1], "log10_prefactor": 16.7}], "acac*": [{"step": "acac* + HCOOH* → Hacac* + HCOO*", "values": "as above"}, {"step": "acac* → CH3C(O)CHC(CH2)O* + H*", "rev-vdW-DF2": [-0.29, 0.39, 10.5, 11.1, 11.4], "r²SCAN+rVV10": [-0.41, 0.32, 11.2, 11.6, 11.9], "optB88-vdW": [-0.25, 0.46, 9.8, 10.4, 10.9], "RPBE": [-0.26, 0.43, 10.1, 10.7, 11.2], "bonds_at_the_saddle": "C–H 1.42 Å", "log10_prefactor": 14.5}], "CO*": [{"step": "CO* → CO(g)", "values": "as above"}, {"step": "CO* → C* + O*", "rev-vdW-DF2": [0.96, 2.8, -16.9, -11.8, -8.2], "r²SCAN+rVV10": [0.79, 2.83, -17.2, -12.1, -8.4], "optB88-vdW": [1.0, 2.84, -17.4, -12.2, -8.5], "RPBE": [1.24, 3.04, -19.5, -13.9, -10.0], "bonds_at_the_saddle": "C–O 1.86 Å", "log10_prefactor": 12.8}]}, "the_precursor_alone": {"about": "One dose and purge of the precursor on the clean face at 400 °C, in rev-vdW-DF2's simulation.", "gases_given_off_less_taken_up_per_nm2": {"CO(g)": 180, "H2(g)": 93, "C2H2(g)": 57, "Rh(acac)(CO)2(g)": -51, "CH2CO(g)": 30}, "left_on_each_nm2": {"C2*": 4.8, "C*": 1.1, "CHC*": 0.07}, "one_of_its_routes": "Rh(acac)(CO)2(g) → Rh(s) + CH2CO(g) + C2H2(g) + 3 CO(g) + 3/2 H2(g)", "steps": [{"step": "Rh(acac)(CO)2(g) → Rh(acac)(CO)2*", "values": "as above"}, {"step": "Rh(acac)(CO)2* → Rh(CH3C(O)CHC(CH2)O)(CO)2* + H*", "values": "as above"}, {"step": "Rh(CH3C(O)CHC(CH2)O)(CO)2* → Rh(CO)2* + CH3C(O)CHC(CH2)O*", "values": "as above"}, {"step": "CH3C(O)CHC(CH2)O* → CH2C(O)CHC(CH2)O* + H*", "values": "as above"}, {"step": "CH2C(O)CHC(CH2)O* → CH2C(O)CHC(CH)O* + H*", "values": "as above"}, {"step": "CH2C(O)CHC(CH)O* → CH2C(O)CHCO* + CH*", "values": "as above"}, {"step": "CH2C(O)CHCO* → CH2C(CH)O* + CO*", "values": "as above"}, {"step": "CH2C(CH)O* → CH2C(C)O* + H*", "values": "as above"}, {"step": "Rh(CO)2* → Rh(CO)* + CO*", "values": "as above"}, {"step": "CH2C(C)O* → CH2CO* + C*", "values": "as above"}, {"step": "CH2CO* → CH2CO(g)", "rev-vdW-DF2": [1.78, 1.78, -0.5, 2.7, 4.9], "r²SCAN+rVV10": [2.08, 2.08, -3.7, 0.0, 2.6], "optB88-vdW": [1.71, 1.71, 0.2, 3.3, 5.4], "RPBE": [0.81, 0.81, 9.8, 11.2, 12.1], "log10_prefactor": 18.3}, {"step": "Rh(CO)* → Rh* + CO*", "values": "as above"}, {"step": "CO* → CO(g)", "times": "3", "values": "as above"}, {"step": "C* + H* → CH*", "values": "as above"}, {"step": "2 CH* → C2H2*", "values": "as above"}, {"step": "C2H2* → C2H2(g)", "rev-vdW-DF2": [2.86, 2.86, -13.0, -7.8, -4.2], "r²SCAN+rVV10": [3.15, 3.15, -16.1, -10.4, -6.4], "optB88-vdW": [2.71, 2.71, -11.5, -6.6, -3.1], "RPBE": [2.1, 2.1, -5.0, -1.2, 1.5], "log10_prefactor": 17.3}, {"step": "2 H* → H2*", "times": "3/2", "values": "as above"}, {"step": "H2* → H2(g)", "times": "3/2", "values": "as above"}, {"step": "Rh* → Rh(s)", "values": "as above"}]}, "by_thermodynamics": {"about": "Each reactant's most favourable overall reaction by itself or with the film, whatever its rate, among the calculated solids and this network's gases, by rev-vdW-DF2's free energy at 300 °C.", "Rh(acac)(CO)2": {"reaction": "Rh(acac)(CO)2(g) → Rh(s) + 13/4 C(s) + 2 CO2(g) + 7/4 CH4(g)", "electronic energy, and free energy at 200, 300 and 400 °C with each gas at 1 bar, in eV": {"rev-vdW-DF2": [-2.56, -4.16, -4.47, -4.76], "r²SCAN+rVV10": [-2.56, -4.16, -4.46, -4.75], "optB88-vdW": [-2.48, -4.07, -4.38, -4.67], "RPBE": [-2.2, -3.8, -4.1, -4.4]}, "agreement": "The functionals agree on the sign at 300 °C, where they differ by up to 0.37 eV, or 9% of its mean size."}, "HCOOH": {"reaction": "HCOOH(g) → 3/4 CO2(g) + 1/4 CH4(g) + 1/2 H2O(g)", "electronic energy, and free energy at 200, 300 and 400 °C with each gas at 1 bar, in eV": {"rev-vdW-DF2": [-0.48, -0.78, -0.84, -0.9], "r²SCAN+rVV10": [-0.51, -0.81, -0.87, -0.93], "optB88-vdW": [-0.5, -0.8, -0.86, -0.92], "RPBE": [-0.62, -0.92, -0.98, -1.04]}, "agreement": "The functionals agree on the sign at 300 °C, where they differ by up to 0.14 eV, or 16% of its mean size."}}, "decomposition_in_the_gas": {"method": "Single points in Gaussian bases in our DFT code, on PBE0-D3(BJ) structures, for the single steps that a search with the learned potential OrbMol-v2 found likeliest. Saddles have transition-state theory's rates, and bonds that break without one a ceiling, from rejoining at every collision. The rates are for 10 Pa of the vapour in 100 Pa of N2, and are forward ones alone, so less is lost where the products rejoin. Surfaces, chains and routes of several steps aren't counted, and can be far faster. Against 5 measured rates of silanes' and aluminium alkyls' eliminations at high pressure, the rates were off by a mean factor of 18.1 in ωB97M-V, 19.8 in PBE0-D3(BJ) and 86.0 in r²SCAN-D4. As free-energy barriers, in ωB97M-V, 8 differences between them of over 0.2 eV (0.68 on average) were 29% off, and 100% had the right sign. So ωB97M-V missed our pass mark (tenfold, with differences under 50% off and 85% right in sign). No transition metal's rate was checked, nor the slowing at low pressure. These rates aren't in the simulation.", "Rh(acac)(CO)2": {"no_result": "It isn't given here."}, "HCOOH": {"fastest_at_400_°C": "HCOOH → H2O + CO", "log10 of the calculated channels' forward rate per second at 200, 300 and 400 °C": {"ωB97M-V": [-18.4, -13.1, -9.4], "PBE0-D3(BJ)": [-18.0, -12.8, -9.1], "r²SCAN-D4": [-16.7, -11.7, -8.2], "ωB97M(2)": [-18.3, -13.0, -9.3], "CCSD(T)": [-18.4, -13.1, -9.3]}}}}, "simulated_growth": {"about": "Simulated every 25 °C. Growth is the metal's atoms a nm² in the last cycle, and counts from 0.15. It's unlimited, as in chemical vapour deposition, if it's over 30 or if a dose of the precursor by itself still deposits over a quarter as much after 200 to 1,900 s of it, on the shared steps, which lack any traps or routes that this cycle's add. That deposit may then still be changing, by tenfold or more. What one reactant deposits otherwise is named at about that share, and etching is a net loss of the metal. Such rates assume an endless supply of gas. Self-limited growth needn't be saturated, since the cycle may clear the residues that stop a reactant by itself. A window is where growth is self-limited, the metal's share of the deposit is within 9 at.% of the film's, the precursor doesn't go on depositing with its residues, and no foreign solid is named. One is named only if it's favoured at the end of every dose (in unlimited growth, of the precursor's), among the elements and the incomplete set of compounds, nearly all binary, that were calculated. The face also has to hold over one atom a nm² of each of its foreign elements, even if only in whole ligands, so a solid may be favoured within a window too. Of several, the one that gains most for each of its atoms is named, though another may be more stable. All four functionals put every checked deposition from a halide, a carbonyl or RuO4 too far uphill, by about half of its enthalpy's mean size, so a lack of growth, or etching, may be false even where they agree.", "doubt": "The precursor's carbon has no sink in the model's main runs, so any that stays shuts the face, and limits the growth by assumption. A lack of deposition by the precursor alone, or a window's upper end, is therefore no sign that it's stable. In the other limit, if its carbon can also become graphite with no barrier, which may be too easy, the precursor alone first goes on depositing at 150 °C in rev-vdW-DF2. Only bare C atoms and chains become graphite, so any other fragments can jam the face, and delay that by over 100 K. Near or below the simulated amounts of CHC*, DFT's layers rebuild the face or react, so their saturation is unsure, and a real face may go on reacting.", "rev-vdW-DF2": {"outcomes": {"50 to 225 °C": "no growth of Rh, with solid C favoured", "250 to 650 °C": "unlimited growth, with solid C favoured"}, "°C": [100, 150, 200, 250, 300, 350, 400], "Rh in a cycle": [0.0082, 0, 0.021, 0.47, 2.7, 15, 51], "Rh from the precursor alone, with no sink for its carbon": [0.0079, 0, 0.009, 0.26, 1.7, 11, 47], "Rh from the precursor alone, if its residues can form solids, and its carbon graphite, with no barrier": [0.013, 1.1, 26, 460, 4900, 30000, 100000], "C left in broken ligands by its first dose": [5.2, 6.8, 14, 12, 11, 11, 11], "at_225_°C_where_the_cycles_give_no_growth": {"left_on_each_nm2": {"CH3C*": 2.7, "CHC*": 2.5, "O*": 2.2, "CH*": 1.8}, "most_limiting_step": "C2H2* → C2H2(g), in the dose and purge of Rh(acac)(CO)2. Its barrier on the bare face is 2.86 eV. Made ten times faster both ways, it raises the growth a few cycles later from 0.14 to 0.54, the most of 32 tried that pile up no residue. Over the last 20 of 200 more cycles the mean growth is 0.54 with that haste, and 0.14 without."}}, "r²SCAN+rVV10": {"outcomes": {"50 to 250 °C": "no growth of Rh, with solid C favoured", "275 to 650 °C": "unlimited growth, with solid C favoured"}, "°C": [100, 150, 200, 250, 300, 350, 400], "Rh in a cycle": [0, 0, 0, 0.1, 1.1, 5.8, 19], "Rh from the precursor alone, with no sink for its carbon": [0, 0.029, 0, 0.042, 0.4, 2.4, 14], "Rh from the precursor alone, if its residues can form solids, and its carbon graphite, with no barrier": [0.0082, 0.077, 3.3, 69, 860, 7000, 40000], "still_changing_in_the_last_cycle": "150 °C", "C left in broken ligands by its first dose": [8.6, 6.2, 9.4, 14, 12, 12, 12], "at_250_°C_where_the_cycles_give_no_growth": {"left_on_each_nm2": {"CH3C*": 3.8, "O*": 2.5, "CHC*": 2.1, "CH*": 1.5}, "most_limiting_step": "C2H2* → C2H2(g), in the dose and purge of Rh(acac)(CO)2. Its barrier on the bare face is 3.15 eV. Made ten times faster both ways, it raises the growth a few cycles later from 0.1 to 0.35, the most of 34 tried that pile up no residue. Over the last 20 of 200 more cycles the mean growth is 0.35 with that haste, and 0.1 without."}}, "optB88-vdW": {"outcomes": {"50 to 175 °C": "no growth of Rh, with solid C favoured", "200 to 650 °C": "unlimited growth, with solid C favoured"}, "°C": [100, 150, 200, 250, 300, 350, 400], "Rh in a cycle": [0.015, 0, 0.17, 2.7, 24, 150, 510], "Rh from the precursor alone, with no sink for its carbon": [0.021, 0, 0.16, 2.5, 22, 140, 510], "Rh from the precursor alone, if its residues can form solids, and its carbon graphite, with no barrier": [0.02, 2.9, 15, 160, 2500, 26000, 120000], "earlier_cycles_that_did_grow_where_the_last_doesn't,_if_ten_or_more": {"125 °C": 10}, "C left in broken ligands by its first dose": [9.2, 9.7, 15, 12, 11, 10, 10], "at_175_°C_where_the_cycles_give_no_growth": {"left_on_each_nm2": {"CH3C*": 7.0, "O*": 4.0, "CH*": 0.41, "CHC*": 0.26}, "most_limiting_step": "C2H2* → C2H2(g), in the dose and purge of Rh(acac)(CO)2. Its barrier on the bare face is 2.71 eV. Made ten times faster both ways, it raises the growth a few cycles later from 0.019 to 0.09, the most of 29 tried that pile up no residue. Over the last 20 of 200 more cycles the mean growth is 0.09 with that haste, and 0.019 without."}}, "RPBE": {"outcomes": {"50 to 500 °C": "no growth of Rh, with solid C favoured", "525 to 575 °C": "self-limited growth, with solid C favoured", "600 to 650 °C": "self-limited growth"}, "°C": [100, 150, 200, 250, 300, 350, 400], "Rh in a cycle": [0, 0, 0, 0, 0, 0, 0.0094], "Rh from the precursor alone, with no sink for its carbon": [0.0064, 0, 0, 0, 0, 0, 0], "Rh from the precursor alone, if its residues can form solids, and its carbon graphite, with no barrier": [0.021, 0.55, 3.9, 23, 150, 210, 120], "C left in broken ligands by its first dose": [1.8, 1.8, 2.5, 3.0, 2.8, 2.6, 2.5], "at_400_°C_where_the_cycles_give_no_growth": {"left_on_each_nm2": {"C*": 4.0}, "most_limiting_step": "HCOOH* → COOH* + H*, in the dose and purge of HCOOH. Its barrier on the bare face is 0.62 eV. Made ten times faster both ways, it raises the growth a few cycles later from 0.0094 to 0.17, the most of 27 tried that pile up no residue. Over the last 20 of 200 more cycles the mean growth is 0.27 with that haste, and 0.0094 without."}}, "rev-vdW-DF2, if every adsorbate crowds every other": {"50 to 200 °C": "no growth of Rh, with solid C favoured", "225 to 650 °C": "unlimited growth, with solid C favoured"}}, "one_simulated_cycle": {"about": "Cycle 5 of rev-vdW-DF2's simulation at 250 °C, on each nm². Only the largest amounts are given.", "doses": [{"dose": "Rh(acac)(CO)2", "gases_given_off_less_taken_up": {"CO(g)": 1.8, "H2(g)": 1.3, "Rh(acac)(CO)2(g)": -0.47, "C2H2(g)": 0.41, "CH2CO(g)": 0.16, "H2O(g)": 0.063, "CO2(g)": 0.048}, "left_after_its_purge": {"CHC*": 4.0, "O*": 1.7, "CH*": 1.5, "C2*": 0.7, "CH3C*": 0.32, "C*": 0.057}}, {"dose": "HCOOH", "gases_given_off_less_taken_up": {"HCOOH(g)": -7900, "CO2(g)": 7800, "H2(g)": 7800, "CO(g)": 48, "H2O(g)": 48, "C2H2(g)": 0.091, "C2H4(g)": 0.032}, "left_after_its_purge": {"CHC*": 3.7, "CH*": 2.0, "O*": 1.9, "C2*": 0.47, "CH3C*": 0.47, "C*": 0.06}}]}, "simulated_window_up_to_400_°C": {"rev-vdW-DF2": "none", "r²SCAN+rVV10": "none", "optB88-vdW": "none", "RPBE": "none", "agreement": "No functional has one.", "rev-vdW-DF2, if every adsorbate crowds every other": "none"}}